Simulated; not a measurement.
{"step": "NiCp(NO)* → Ni(Cp)* + NO*", "covered_by": "Cl*, 9 in the cell, or 7.8 a nm²", "abbreviations": {"Cp": "cyclopentadienyl, C5H5"}, "face": "NiSi₂(111)", "about": "Part of a network of reactions for the thermal atomic layer deposition of NiSi2 on itself. In rev-vdW-DF2 it had the lowest surface energy of 18 endings of 9 low-index faces that aren't polar, each in its smallest cell, at chemical potentials midway between those of the film's equilibria with its two neighbouring solids. In rev-vdW-DF2's tests of this slab with Cl, CO and an adatom, a finer k-mesh than the energies' moved an energy of adsorption by up to 0.02 eV (2.5%), a wider cell (where the site was the same) by 0.009 eV (1.1%), and more held layers by 0.01 eV (1.2%), where the percentages are of those energies' mean size.", "method": "Plane-wave PAW DFT in our DFT code. rev-vdW-DF2 made the structures and vibrations, from starts that learned potentials proposed, and r²SCAN+rVV10, optB88-vdW and RPBE are single points on those structures. optB88-vdW is close kin to rev-vdW-DF2, so their agreement shows little. RPBE has no dispersion, so it binds large fragments too weakly, to the slab and to each other. A star marks what is adsorbed. Energies are electronic, with no zero-point energy unless they say so. PET-MAD ran with D3 dispersion. The slab is Ni36Si72, with its lowest 54 atoms held, in a cell of 1.15 nm² by 30 Å, with a dipole correction. Its k-mesh is 2×2 shifted for structures and 3×3 shifted for energies, which are extrapolated from a Gaussian smearing of 0.2 eV. Each energy had a search for lower electronic states. rev-vdW-DF2's also tested for a magnet, and the other methods have spin only where it found one. In a bond or a structure the slab's atoms are marked (s) and the layer's (l), and z is from the slab's highest atom under the layer alone. Atoms count as bonded within 1.22 times the sum of their covalent radii plus 0.1 Å, and hollows of different stacking aren't told apart. Wavenumbers are with the slab held still, so by the reduced mass the stretch of a bond to one of its atoms is too low, by up to about half where that atom is much the lighter. The layer is held still too, so the stretch of a heavy atom's bond to one of its light atoms can be several times too low. The layer's copies are spectators, and whatever the equation names is added to them. Every structure has that same count, which stay whole on the slab but are arranged anew, and its energy is taken against the layer alone, as its own search arranged it, which needn't be the lowest way. What is added can squeeze the spectators into the rest of a small cell, which can cost more than on a wide face at this coverage. Only a metal atom that is added, bare or in a complex, may bond to spectators, and not if one of its ligands is their like. Any other bond to one counts as another species, and so as another step. Whether such a layer would form, or last at a process's temperature, isn't tested here. Each reactant and product is at its lowest found, in a cell of its own with the whole layer. But NiCp(NO)* was sought by landing the free molecule, so a lower form may lie behind a barrier. A path may pass through such a form, and the values still count from the given one.", "the_layer_alone_in_rev-vdW-DF2": {"copies_by_their_bonds": {"Cl to 1 Si": 9}}, "search": "The learned potential PET-MAD began 18 scans and 40 guesses with the bonds half made, tried tops in 112 further arrangements of the spectators, and refined the lowest. DFT tried 2 of its lowest paths, and a lower one may exist. Moves between sites, of the spectators too, are taken to be faster than the step.", "known_errors": ["Against 15 barriers of small molecules on Ru, Rh, Ir and NiAl, derived from measurements (three are those of functionals that match molecular beams, one of them RPBE), the mean absolute error was 0.41 eV (46% of the mean size) in rev-vdW-DF2, 0.50 (55%) in r²SCAN+rVV10, 0.35 (39%) in optB88-vdW and 0.16 (18%) in RPBE. On average rev-vdW-DF2 put the 7 from the gas 0.56 eV (77%) too low, the 5 splittings on the surface 0.29 eV (31%) too low and the 3 recombinations 0.28 eV (22%) too high. In rev-vdW-DF2, 29 differences between them of over 0.2 eV (0.87 on average) were 58% off, and 86% had the right sign. So rev-vdW-DF2 missed our pass mark (0.2 eV and 25%, with differences under 50% off and 85% right in sign). RPBE met it. Trends between faces are barely tested. No measured case had a halogen, a precursor or a large ligand, or was on Mo or a silicide.", "In all 26 whole reactions that were checked against tabulated enthalpies (of metal halides, carbonyls and RuO₄), all four methods put the way from the gaseous precursor to the film too far uphill, by a mean 1.6 to 1.9 eV a molecule (47% to 57% of the mean size). Their spread doesn't show this error, and how it's shared among the steps is unknown.", "That check is of clean faces. Among spectators only two values were checked, water's binding among O on Ru and CO's barrier to burning among O on Rh (with 0.44 of a layer, against the measured 0.5), and the mean absolute error was 0.18 eV (20% of the mean size) in rev-vdW-DF2, 0.33 (37%) in r²SCAN+rVV10, 0.18 (21%) in optB88-vdW and 0.27 (30%) in RPBE. These are too few for a pass.", "A lower arrangement may exist. A fragment that is no step's reactant has seldom had such a start.", "Of 161 random states and tops on covered faces, a search twice as long from another seed found one lower by over 0.1 eV for 29 (18%), by 1.12 eV at most, and only a higher one for 25. It found one for 1 of the 2 that had none.", "In 14 random cases with no spin in the narrower cells, VASP's r²SCAN+rVV10 gave the saddles' heights over their two ends within 0.008 eV of this program's on average (1.0% of their mean size), and 0.04 eV at worst."], "outcome": "On the lowest proposed path DFT couldn't converge this step's saddle, so the barrier is only an estimate, which may be too high or too low. The top is no stationary point: DFT relaxed it with its reacting coordinates held where PET-MAD's path was highest, and with springs on any other bond within the adsorbate that was about to part. ", "top_above_the_reactants_eV": {"clean": {"rev-vdW-DF2": 0.45, "r²SCAN+rVV10": 0.51, "optB88-vdW": 0.55, "RPBE": 0.41}}, "top_above_the_free_molecule_eV": {"clean": {"rev-vdW-DF2": -1.09, "r²SCAN+rVV10": -1.33, "optB88-vdW": -1.16, "RPBE": 0.22}}, "in_rev-vdW-DF2": {"apart": {"NiCp(NO)*": "it lies clear of the slab"}, "at_the_top": {"bonds_to_the_slab_Å": {"Ni1–Si(s)": [2.35], "N12–Si(s)": [1.79], "N12–Ni(s)": [1.9], "O13–Si(s)": [1.7]}, "own_bonds_Å": {"Ni1–C2": 2.24, "Ni1–C4": 2.2, "C2–C4": 1.44, "Ni1–C6": 2.12, "C4–C6": 1.41, "Ni1–C8": 2.04, "C6–C8": 1.44, "Ni1–C10": 2.15, "C2–C10": 1.41, "C8–C10": 1.45, "N12–O13": 1.42}, "bader_charge_e": -1.3, "bader_charges_e": {"Ni1": 0.5, "C2": -0.07, "C4": -0.09, "C6": -0.08, "C8": -0.12, "C10": -0.08, "N12": -0.84, "O13": -0.97}, "work_function_eV": {"the_layer_alone": 5.79, "with_it": 5.03}, "moment_of_the_cell_μB": 0.86, "wavenumbers_cm-1": "66i 55 103 120 124 145 229 235 253 286 360 365 538 551 571 672 782 792 802 803 833 850 897 902 989 1004 1039 1049 1115 1251 1309 1321 1399 1430 3136 3150 3152 3174 3190", "to_the_nearest_spectators_Å": ["Ni1–Cl(l) 2.33", "H11–Cl(l) 2.59", "H9–Cl(l) 2.61"], "structure_Å": "Ni1 0.00 0.00 2.20; C2 -0.23 0.71 4.31; H3 -1.07 1.29 4.68; C4 -0.14 -0.72 4.28; H5 -0.90 -1.41 4.64; C6 1.08 -1.08 3.67; H7 1.43 -2.09 3.50; C8 1.74 0.13 3.26; H9 2.72 0.21 2.81; C10 0.92 1.24 3.69; H11 1.15 2.29 3.54; N12 0.28 -2.37 0.76; O13 0.99 -3.27 1.58; Si(s) 0.91 0.52 0.10; Ni(s) 1.00 -1.73 -0.88; Si(s) -1.36 -3.05 0.51; Si(s) 2.54 -3.86 1.24; Cl(l) -2.30 0.34 2.01; Cl(l) 2.90 3.51 2.08; Cl(l) 5.20 0.55 2.06"}}, "notes": ["NiCp(NO)* is bound differently on the clean face (Ni to 1 Si; N to 1 Ni and 1 Si; O to 1 Si), so the two faces' values are of unlike states.", "The two faces' tops are bound in unlike ways, so their difference includes a change of path.", "In RPBE the reactant lies above the free molecule at this structure, so barriers and rates from that state mean little there."], "doubts": ["The barrier to getting through the layer from the gas has no estimate here, and may be what limits this step.", "Some of these results are doubtful; see the notes after them."], "notes_on_the_results": {"doubts": ["In rev-vdW-DF2 1 of 4 starts of NiCp(NO)* didn't stay as they were. The lowest of those moved an atom of the surface by 1.9 Å, 0.13 eV below the given state, which may be short-lived.", "The top, with the layer, moves an atom of the slab by about 1.76 Å, so it doesn't simply lie on the face as that was cut."]}, "run_times": ["a search for a fragment's layers with the learned potential PET-MAD (126 atoms): 3,204 s on 16 vCPUs (AMD EPYC).", "anneals by molecular dynamics, and relaxations with a learned potential, and not DFT (117 atoms): 28 s on one shared H100.", "relaxations with a learned potential, and not DFT (117 atoms): 1 s on one shared H100.", "rev-vdW-DF2 relaxation of a slab in our DFT code, 2 runs (117 atoms): 87 to 293 s each on 16 vCPUs (AMD EPYC, Intel Xeon).", "rev-vdW-DF2 single point on a slab in our DFT code, with a search for lower electronic states, 3 runs (117 atoms): 42 to 847 s each on 16 vCPUs (AMD EPYC, Intel Xeon).", "a search for a fragment's poses with the learned potential PET-MAD (121 atoms): 2,072 s on 16 vCPUs (Intel Xeon).", "a search for a step's saddles with the learned potential PET-MAD, 2 runs (121 to 130 atoms): 1,914 to 2,656 s each on 16 vCPUs (AMD EPYC, Intel Xeon).", "a search for a fragment's poses among spectators with the learned potential PET-MAD (130 atoms): 1,719 s on 16 vCPUs (AMD EPYC).", "rev-vdW-DF2 search for a saddle and its ends in our DFT code, with the learned potential PET-MAD choosing the steps (130 atoms): 5,955 s on 16 vCPUs (Intel Xeon).", "r²SCAN+rVV10 single point on a slab in our DFT code, with a search for lower electronic states (117 atoms): 245 s on 16 vCPUs (AMD EPYC).", "optB88-vdW single point on a slab in our DFT code, with a search for lower electronic states (117 atoms): 77 s on 16 vCPUs (AMD EPYC).", "RPBE single point on a slab in our DFT code, with a search for lower electronic states (117 atoms): 54 s on 16 vCPUs (AMD EPYC).", "rev-vdW-DF2 single point on a slab in our DFT code, with a search for lower electronic states (130 atoms): 610 s on 32 vCPUs (AMD EPYC).", "r²SCAN+rVV10 single point on a slab in our DFT code, with a search for lower electronic states (130 atoms): 400 s on 32 vCPUs (Intel Xeon).", "optB88-vdW single point on a slab in our DFT code, with a search for lower electronic states (130 atoms): 381 s on 32 vCPUs (AMD EPYC).", "RPBE single point on a slab in our DFT code, with a search for lower electronic states (130 atoms): 215 s on 32 vCPUs (AMD EPYC).", "rev-vdW-DF2 force constants of an adsorbate by finite differences in our DFT code, 3 runs (130 atoms): 1,074 to 2,500 s each on 16 vCPUs (AMD EPYC, Intel Xeon)."]}